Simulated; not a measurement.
{"formula": "EuSc2Te4", "space_group": "P2/m", "property": "magnetic ground state among collinear orders", "method": {"name": "r²SCAN+rVV10", "program": "dft", "known_error": "On compounds whose moments are Eu's in our tests, it told rightly whether a magnet has a net moment or is an antiferromagnet in 40 of 65, gave a net moment to 25 of the 51 antiferromagnets, and gave moments to all 6 that have no magnetic order. Its competing phases and elements may have used any of our builds. Put on one zero, their energies agreed within 0.13 meV per atom in nine of ten, but about one magnetic run in fifty ended in another state."}, "notes": ["The moments are spins alone, and a site's is that within a sphere whose radius is about 0.4 of its atom's shortest bond.", "The values with spin–orbit coupling rest on a further run, with no atom moved and the spins started along c. All the others leave it out.", "r²SCAN can make the volume of a compound of divalent Eu 5% too small."], "caution": "Some of these results are doubtful; see the notes after them.", "structure": {"cell": {"a": 7.205, "b": 4.237, "c": 7.737, "beta": 107.68}, "sites": [["Eu", "1a", 0, 0, 0], ["Sc", "1f", 0, 0.5, 0.5], ["Sc", "1g", 0.5, 0, 0.5], ["Te", "2m", 0.2452, 0, 0.7228], ["Te", "2n", 0.267, 0.5, 0.2725]], "relaxed_in": "r²SCAN+rVV10", "starting_structure": "a calculated one, made by putting other elements into a structure from the Materials Project or the Crystallography Open Database and relaxing it with the learned potential PET-OMat"}, "values": {"magnetic_order": "ferromagnetic", "kind_of_order_is_decided_in_this_method": false, "net_moment_μB_per_formula_unit": 7.0, "magnetisation_T": 0.36, "site_moments_μB": {"Eu": 6.84}, "spin_polarisation_at_fermi_level_percent": null, "with_spin_orbit": {"sizes_of_spin_moments_μB": {"Eu": 6.8}, "net_spin_moment_μB_per_formula_unit": 6.95}, "without_it_on_the_same_k_points": {"sizes_of_spin_moments_μB": {"Eu": 6.84}, "net_spin_moment_μB_per_formula_unit": 6.99}, "list_of_orders": [{"order": "parallel spins", "energy_meV_per_magnetic_atom": 0}, {"order": "spins opposed in none of the Eu–Eu pairs at 4.24 Å, all at 7.20 Å and all at 7.74 Å", "energy_meV_per_magnetic_atom": 2.0}, {"order": "spins opposed in none of the Eu–Eu pairs at 4.24 Å, all at 7.20 Å and none at 7.74 Å", "energy_meV_per_magnetic_atom": 4.1}, {"order": "spins opposed in none of the Eu–Eu pairs at 4.24 Å, none at 7.20 Å and all at 7.74 Å", "energy_meV_per_magnetic_atom": 5.7}, {"order": "spins opposed in all of the Eu–Eu pairs at 4.24 Å, none at 7.20 Å and all at 7.74 Å", "energy_meV_per_magnetic_atom": 10.2}]}, "ground_state": {"method": "r²SCAN+rVV10", "program": "dft", "energy_above_hull_meV_per_atom": 29}, "notes_on_the_results": {"notes": ["By their coarse meshes of k-points, the list's energies can be several meV off.", "The crystal lies 29 meV per atom above another structure of this formula, one built by analogy in space group Pnma.", "The magnetic order is undecided, since the lowest states are too close to rank with confidence. One of them has opposed spins and no net moment, and the values are for another.", "This is the lowest state found from nine collinear starts. The list's distances and energies, per Eu, are from rougher runs with fewer k-points, on the structure relaxed from parallel spins. With the full k-points, and relaxed only where that promised a gain, the best other state lies 1.7 meV per Eu higher. The list leaves out further states, from +10.3 up.", "r²SCAN puts europium's filled 4f states too high, which often closes a gap, and then makes its magnetic order and spin polarisation unreliable. In that functional the crystal's electrons nearly fill whole bands, so the real one may well be a semiconductor.", "r²SCAN+rVV10 can choose the wrong magnetic order in a metal.", "No value is given for the spin polarisation at the Fermi level, since the states vary too steeply with energy there for an average to describe them."]}}